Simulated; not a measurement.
{"formula": "KCdSb", "space_group": "P4/nmm", "property": "Seebeck coefficient against doping and temperature", "of": {"carriers": "holes"}, "method": {"name": "Boltzmann equation at a constant relaxation time, on HSE06's bands with spin–orbit coupling, as our own script fitted them to its levels and r²SCAN's", "program": "The DFT code and BoltzTraP2 26.3.1", "known_error": "In our tests on five undoped semimetals at 300 K, it had the wrong sign in two, and missed the measured coefficients by 8 to 79 μV/K, while it gave another, Fe₂VAl, a false gap of about 1 eV. In later tests with the DFT code on ScAs and WSi₂, whose bands overlap by over 1 eV, it had the right signs, and missed their small coefficients by up to 7 μV/K. In our tests on 16 doped crystals with gaps under 1 eV in r²SCAN, it missed 66 measured coefficients by 20 μV/K in the median, and nine in ten by under 70. Our checks add no k-points between the lines that a note describes, so a value can occasionally be off by several times what they show, above all where many bands cross near an edge, as in a supercell."}, "notes": ["The undoped values hang on the gap, and the coefficient above all on the assumption that electrons and holes have the same relaxation time.", "Each mass is that of one parabolic band with as many holes and the same conductivity or Seebeck coefficient. Those are of the holes alone, and count the undoped crystal's own among them.", "While one sign of carrier conducts, the coefficient depends on how the relaxation time changes with energy, and not on its length. The second set of values has scattering in proportion to the density of states, which in doped crystals missed measurements by more, nearly always falling short, and sometimes had the wrong sign.", "Doping only moves the Fermi level in the static crystal's bands, which is crude at 10²¹ per cm³. Phonon drag and polarons are left out, and whether the crystal can be so doped or so heated isn't calculated.", "The remaining notes are on the crystal's structure and ground state.", "A real form can lie above another if it is made at high pressure or temperature. DFT can also misrank two forms, as r²SCAN puts rutile above anatase, and hcp Co above bcc."], "caution": "Some of these results are doubtful; see the notes after them.", "values": {"net_doping_per_cm3": [1e+18, 1e+19, 1e+20, 1e+21], "seebeck_coefficient_microvolt_per_K": {"300 K": [124, 248, 84, 33], "600 K": [-70, 55, 151, 63], "900 K": [-66, -29, 158, 87]}, "seebeck_coefficient_with_scattering_by_density_of_states_microvolt_per_K": {"300 K": [-78, 202, 54, 16], "600 K": [-166, -97, 89, 30], "900 K": [-154, -144, 22, 43]}, "seebeck_coefficient_by_axis_microvolt_per_K": {"a": {"300 K": [125, 248, 84, 33], "600 K": [-70, 55, 151, 63], "900 K": [-66, -29, 158, 87]}, "c": {"300 K": [null, null, null, null], "600 K": [null, null, null, null], "900 K": [null, null, null, null]}}, "conductivity_over_relaxation_time_1e18_per_ohm_m_s": {"300 K": [0.16, 0.78, 6.4, 42], "600 K": [1.5, 1.5, 5.8, 42], "900 K": [3.9, 3.7, 5.9, 41]}, "conductivity_over_relaxation_time_by_axis_1e18_per_ohm_m_s": {"a": {"300 K": [0.24, 1.2, 9.5, 63], "600 K": [2.3, 2.2, 8.6, 63], "900 K": [5.8, 5.5, 8.8, 62]}, "c": {"300 K": [null, null, null, null], "600 K": [null, null, null, null], "900 K": [null, null, null, null]}}, "undoped_seebeck_coefficient_microvolt_per_K": {"300 K": -99, "600 K": -83, "900 K": -70}, "undoped_seebeck_coefficient_with_scattering_by_density_of_states_microvolt_per_K": {"300 K": -225, "600 K": -170, "900 K": -154}, "undoped_seebeck_coefficient_by_axis_microvolt_per_K": {"a": {"300 K": -97, "600 K": -83, "900 K": -69}, "c": {"300 K": null, "600 K": null, "900 K": null}}, "undoped_conductivity_over_relaxation_time_1e18_per_ohm_m_s": {"300 K": 0.16, "600 K": 1.5, "900 K": 3.9}, "undoped_conductivity_over_relaxation_time_by_axis_1e18_per_ohm_m_s": {"a": {"300 K": 0.24, "600 K": 2.3, "900 K": 5.9}, "c": {"300 K": null, "600 K": null, "900 K": null}}, "undoped_carriers_of_each_sign_per_cm3": {"300 K": 7.2e+17, "600 K": 7.6e+18, "900 K": 2.1e+19}, "fermi_level_below_the_valence_band_top_eV": {"300 K": [-0.07, -0.01, 0.09, 0.38], "600 K": [-0.1, -0.07, 0.06, 0.37], "900 K": [-0.12, -0.1, 0.02, 0.36]}, "conductivity_mass_in_electron_masses": {"300 K": [0.36, 0.37, 0.44, 0.67], "600 K": [0.44, 0.45, 0.5, 0.67], "900 K": [0.51, 0.51, 0.54, 0.68]}, "seebeck_mass_in_electron_masses": {"300 K": [0.72, 0.72, 0.63, 1.1], "600 K": [0.7, 0.7, 0.71, 1.1], "900 K": [0.75, 0.76, 0.78, 1.0]}, "highest_power_factor_over_relaxation_time_1e10_W_per_m_K2_s": {"300 K": 6.1, "600 K": 17, "900 K": 32}, "doping_at_that_power_factor_per_cm3": {"300 K": 3e+19, "600 K": 9e+20, "900 K": 8e+20}, "seebeck_coefficient_at_that_power_factor_microvolt_per_K": {"300 K": 163, "600 K": 67, "900 K": 99}, "with_a_coefficient_of_at_least_100_microvolt_per_K": {"highest_power_factor_over_relaxation_time_1e10_W_per_m_K2_s": {"600 K": 14, "900 K": 32}, "doping_at_that_power_factor_per_cm3": {"600 K": 3e+20, "900 K": 7e+20}, "seebeck_coefficient_at_that_power_factor_microvolt_per_K": {"600 K": 100, "900 K": 100}}, "gap_of_these_bands_eV": 0.14}, "structure": {"origin_choice": 2, "cell": {"a": 4.786, "c": 8.218}, "sites": [["K", "2c", 0.25, 0.25, 0.3431], ["Cd", "2a", 0.75, 0.25, 0], ["Sb", "2c", 0.25, 0.25, 0.7877]], "relaxed_in": "r²SCAN+rVV10", "starting_structure": "a calculated one from the Materials Project"}, "ground_state": {"method": "r²SCAN+rVV10", "program": "dft", "energy_above_hull_meV_per_atom": 6, "magnetic_order": "none"}, "notes_on_the_results": {"notes": ["The bands are r²SCAN's, corrected by a fit to HSE06's own levels at 54 k-points. Near the edges the fit misses a point that is left out of it by about 3 meV, on average.", "The bands have a gap of 0.14 eV, against a gap of 0.01 eV in r²SCAN with spin–orbit coupling. A narrow gap or an overlap can change much with the method, and these results with it. HSE06 was made self-consistent on a thin k-mesh, which can widen a narrow gap by about 0.05 eV.", "Within 0.3 eV of their top, the valence bands have maxima at Γ (one valley) and at Γ (one valley, 0.30 eV lower).", "The sums count the calculated bands' states within 1.2 eV of the band edges, with BoltzTraP2's limit on the Fermi function's argument (fd._FD_XMAX) set to 60. For the second set, our script finds the mean squared velocity at each energy in bins of 0.005 meV, on up to eight randomly shifted k-meshes.", "BoltzTraP2 interpolated the bands from 249 k-points that symmetry leaves distinct, and misses further points near the edges by about 1 meV. The crystal's lattice planes lie up to 8.2 Å apart, so each k-point near a band edge was put on a line of 12 across the zone, at right angles to those planes. As a check, the sums were repeated with lines of half as many, and with a Fourier series that is smoother from one line to the next, and on a coarser mesh of the interpolated bands, each time with other random shifts. That changes the given tables of Seebeck coefficients and conductivities by 4% or less, with a coefficient's size taken as at least 86 μV/K and at most 500. Any that it changes by over 5%, or doesn't give, is null, as is an axis's coefficient wherever its conductivity is. So is any mass or power factor that rests on one, or itself changes by over 10%, or whose best doping isn't settled. The values along an axis are null wherever it conducts under 2% as well as the best, since the fit's errors of a few meV can exceed the bands' own dispersion along it.", "The undoped crystal's own electrons and holes change the coefficient by 10 μV/K or more up to 10¹⁸ per cm³ at 300 K, up to 10¹⁹ at 600 K and up to 10²⁰ at 900 K, and the second set's often at heavier doping and lower temperature too. Those values, of which some even have their sign reversed, hang on the gap, and on giving electrons and holes the same relaxation time.", "The values without an axis are for grains of all orientations side by side. It can conduct under 5% as well along c as it does at best, so the coefficient there is of little use, and a few carriers of the other sign can set it.", "The highest power factor is sought among the dopings of 10¹⁷ to 10²¹ per cm³ that give the coefficient the carriers' own sign, and leave the Fermi level within 0.5 eV of the gap. At 600 and 900 K its coefficient is under 100 μV/K in size, so the carriers' own conduction of heat would leave a poor thermoelectric.", "The remaining notes are on the crystal's structure and ground state.", "The crystal lies 6 meV per atom above another structure of this formula, one built by analogy with a form of NaCdSb, in space group Pnma.", "In r²SCAN+rVV10, a gap as narrow as this crystal's is often half the real one, or less."]}, "run_times": {"this_property": ["r²SCAN single point, 2 runs (6 atoms): 9 s (75 k-points) and 17 s (486 k-points) on 4 vCPUs.", "r²SCAN single point with band energies, 4 runs (6 atoms, 256 k-points): from 11 s (bands at 4 k-points) to 20 s (bands at 126 k-points) on 4 vCPUs (AMD EPYC), summing to 58 s.", "r²SCAN+SOC single point with band energies, 6 runs (6 atoms, 294 k-points): from 9 s (bands at 6 k-points) to 23 s (bands at 67 k-points) on 16 vCPUs (Intel Xeon), summing to 95 s.", "Gaussian-process model of a hybrid's correction to the bands, 3 runs: 1 to 2 s each on 4 vCPUs (AMD EPYC), summing to 5 s.", "HSE06+SOC single point with band energies, 2 runs (6 atoms, 18 k-points, light settings): 2.2 min (bands at 20 k-points) and 2.7 min (bands at 28 k-points) on 16 vCPUs (Intel Xeon).", "r²SCAN+SOC single point with band energies (6 atoms, 294 k-points, bands at 74 k-points): 15 s on 16 vCPUs (Intel Xeon).", "BoltzTraP2, band interpolation and Boltzmann transport, 4 runs (6 atoms, 5 bands): from 10 s to 23 s (both of those: 249 irreducible k-points) on 4 vCPUs (AMD EPYC), summing to 61 s.", "BoltzTraP2, band interpolation and search for valleys (6 atoms, 5 bands, 181 irreducible k-points): 9 s on 4 vCPUs (AMD EPYC).", "Together these used 2.0 vCPU-hours."]}}